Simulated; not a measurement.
{"formula": "C20H24CoN14O4", "space_group": "P-1", "property": "relaxed structure and formation energy", "method": {"name": "r²SCAN+rVV10", "program": "dft", "known_error": "On molecular and organic crystals with hydrogen in our tests, none with a Hubbard U, it put 14 formation energies 0.1 eV per atom below their measured enthalpies, and made volumes 5% too small, on average. Its competing phases and elements may have used any of our builds. Put on one zero, their energies agreed within 0.13 meV per atom in nine of ten, but about one magnetic run in fifty ended in another state."}, "notes": ["The hull is built from a list of measured and predicted phases of these elements, in the same method. Most of those were relaxed by a learned potential and then loosely by DFT, which in a few left the potential's cell as it was.", "In our tests the cohesive energies of 22 transition metals missed by 0.4 eV per atom on average, and a compound carries its elements' errors in proportion.", "The formation energy leaves out zero-point energy, which matters with so much hydrogen.", "An organic compound can lie far above the hull and still keep, since its bonds change only over high barriers.", "The groups are judged by their atoms' distances, and leave out bonds to metals.", "A label such as C1 counts that element's sites, in the structure's order.", "The formation energy is relative to ferromagnetic fcc Co (lower in r²SCAN+rVV10 than its usual form), graphite, O₂ molecules, N₂ molecules and H₂ molecules.", "Our list of phases has no other structure of this formula, so none was compared.", "Without a U, the gap in r²SCAN+rVV10 of a compound with moments on an open d shell can be several times too narrow.", "r²SCAN+rVV10 can choose the wrong magnetic order, or give one to a crystal that really has none."], "caution": "Some of these results are doubtful; see the notes after them.", "structure": {"cell": {"a": 7.594, "b": 8.469, "c": 9.864, "alpha": 70.78, "beta": 84.66, "gamma": 77.5}, "sites": [["Co", "1a", 0, 0, 0], ["C", "2i", 0.1007, 0.7754, 0.7928], ["C", "2i", 0.1221, 0.2879, 0.0706], ["C", "2i", 0.2125, 0.4785, 0.1893], ["C", "2i", 0.2382, 0.4696, 0.4427], ["C", "2i", 0.3027, 0.4033, 0.3319], ["C", "2i", 0.3199, 0.4024, 0.5747], ["C", "2i", 0.4486, 0.266, 0.3555], ["C", "2i", 0.4442, 0.7951, 0.2641], ["C", "2i", 0.4684, 0.2672, 0.5977], ["C", "2i", 0.4676, 0.8014, 0.5128], ["O", "2i", 0.0378, 0.1284, 0.5786], ["O", "2i", 0.1318, 0.142, 0.8241], ["N", "2i", -0.006, 0.1964, 0.0915], ["N", "2i", 0.039, 0.673, 0.741], ["N", "2i", 0.1029, 0.3665, 0.1693], ["N", "2i", 0.2505, 0.8953, 0.1016], ["N", "2i", 0.2722, 0.8725, 0.2405], ["N", "2i", 0.4023, 0.8373, 0.0429], ["N", "2i", 0.4726, 0.2267, 0.8569], ["H", "2i", 0.0174, 0.2033, 0.4808], ["H", "2i", 0.0818, 0.88, 0.3751], ["H", "2i", 0.1185, 0.151, 0.7228], ["H", "2i", 0.1246, 0.6015, 0.181], ["H", "2i", 0.1246, 0.5762, 0.4243], ["H", "2i", 0.2132, 0.8341, 0.7447], ["H", "2i", 0.2289, 0.2971, -0.0109], ["H", "2i", 0.2504, 0.1616, 0.8367], ["H", "2i", 0.2712, 0.4575, 0.6591], ["H", "2i", 0.3103, 0.4964, 0.0999], ["H", "2i", 0.3536, 0.9077, 0.4949], ["H", "2i", 0.4949, 0.2115, 0.2698]], "relaxed_in": "r²SCAN+rVV10", "before_relaxation": {"source": "a measured one from the Crystallography Open Database", "space_group": "P-1", "cell": {"a": 7.797, "b": 8.766, "c": 9.709, "alpha": 73.55, "beta": 86.46, "gamma": 78.54}, "sites": [["Co", "1a", 0, 0, 0], ["C", "2i", 0.1053, 0.745, 0.8213], ["C", "2i", 0.1374, 0.2695, 0.082], ["C", "2i", 0.2173, 0.4732, 0.1908], ["C", "2i", 0.2431, 0.462, 0.449], ["C", "2i", 0.3025, 0.4003, 0.3354], ["C", "2i", 0.3238, 0.3987, 0.5812], ["C", "2i", 0.4424, 0.2705, 0.3573], ["C", "2i", 0.4444, 0.7892, 0.2592], ["C", "2i", 0.4658, 0.2713, 0.6019], ["C", "2i", 0.4767, 0.7932, 0.5109], ["O", "2i", 0.0117, 0.1243, 0.5696], ["O", "2i", 0.1399, 0.1155, 0.8232], ["N", "2i", 0.0061, 0.1928, 0.0899], ["N", "2i", 0.0521, 0.6377, 0.7737], ["N", "2i", 0.1056, 0.3705, 0.1614], ["N", "2i", 0.2481, 0.8879, 0.1006], ["N", "2i", 0.2769, 0.8586, 0.2415], ["N", "2i", 0.392, 0.839, 0.0367], ["N", "2i", 0.4807, 0.2244, 0.8649], ["H", "2i", 0.0034, 0.1924, 0.4871], ["H", "2i", 0.0889, 0.8736, 0.391], ["H", "2i", 0.1212, 0.1212, 0.7364], ["H", "2i", 0.1474, 0.5789, 0.1875], ["H", "2i", 0.1476, 0.5472, 0.4366], ["H", "2i", 0.2128, 0.776, 0.7954], ["H", "2i", 0.2385, 0.254, 0.0276], ["H", "2i", 0.2409, 0.1389, 0.8209], ["H", "2i", 0.2826, 0.4418, 0.6569], ["H", "2i", 0.307, 0.4878, 0.1171], ["H", "2i", 0.3829, 0.88, 0.4979], ["H", "2i", 0.4819, 0.2259, 0.2822]]}}, "values": {"formation_energy_eV_per_atom": -0.144, "energy_above_hull_meV_per_atom": 216, "cohesive_energy_eV_per_atom": 4.81, "band_gap_eV": 1.82, "gap_is_direct": false, "least_direct_gap_eV": 1.83, "density_g_per_cm3": 1.66, "volume_Å3_per_atom": 9.28, "magnetic_order": "ferromagnetic", "kind_of_order_is_decided_in_this_method": false, "net_moment_μB_per_formula_unit": 3.0, "covalent_groups_of_non_metals_per_formula_unit": {"C10H8N7": 2, "H2O": 4}, "dimensions_of_bonding": 1, "is_polar": false, "nearest_neighbours_Å": {"O–H": 0.97, "C–H": 1.07, "N–N": 1.31, "C–N": 1.32, "C–C": 1.38, "Co–O": 2.07}, "neighbours": {"Co": "2 O at 2.07 Å and 4 N (2 at 2.11 and 2 at 2.13 Å) [CoO₂N₄ octahedron, angles 84 to 96°]", "C1 and C2": "1 H at 1.07 to 1.08 Å and 2 N at 1.32 to 1.35 Å (N–C–N 109 to 114°)", "C3": "2 H at 1.09 Å (109° apart), 1 N at 1.46 Å and 1 C at 1.50 Å (N–C–C 111°)", "C4, C6, C7 and C10": "1 H at 1.08 to 1.09 Å and 2 C at 1.38 to 1.40 Å (C–C–C 120°)", "C5 and C9": "3 C at 1.39 to 1.50 Å", "C8": "2 N at 1.33 and 1.35 Å and 1 C at 1.46 Å", "O1": "2 H at 0.97 and 0.98 Å (107° apart)", "O2": "2 H at 0.98 and 0.99 Å (110° apart) and 1 Co at 2.07 Å", "N1": "2 C at 1.33 and 1.35 Å (104° apart) and 1 Co at 2.13 Å", "N2, N5 and N7": "1 C at 1.32 to 1.35 Å and 1 N at 1.33 to 1.36 Å (C–N–N 103 to 106°)", "N3": "2 C at 1.33 and 1.46 Å and 1 N at 1.36 Å", "N4": "2 N at 1.31 and 1.34 Å (111° apart) and 1 Co at 2.11 Å", "N6": "2 N at 1.31 and 1.33 Å (108° apart)", "H1": "1 O at 0.97 Å, facing 1 N at 2.13 Å (O–H···N 169°)", "H2 and H8": "1 O at 0.98 Å, facing 1 N at 1.88 to 1.93 Å (O–H···N 160 to 174°)", "H3": "1 O at 0.99 Å, facing 1 O at 1.68 Å (O–H···O 160°)", "H4, H5, H6, H7, H9, H10, H11 and H12": "1 C at 1.07 to 1.09 Å"}, "lowest_mixture_of_other_formulas": [{"formula": "C3H6N6", "space_group": "P2_1/c", "share_of_atoms": 0.357, "formation_energy_eV_per_atom": -0.23}, {"formula": "NH4CH2O2N", "space_group": "Ibam", "share_of_atoms": 0.349, "formation_energy_eV_per_atom": -0.731, "structure_is_from": "the Materials Project"}, {"formula": "C", "share_of_atoms": 0.214}, {"formula": "NH3", "space_group": "P2_13", "share_of_atoms": 0.064, "formation_energy_eV_per_atom": -0.365, "structure_is_from": "the Materials Project"}, {"formula": "Co", "share_of_atoms": 0.016}], "energy_above_that_mixture_meV_per_atom": 216}, "measured": ["Measured at an unlisted temperature: a = 7.797 Å, b = 8.766 Å, c = 9.709 Å, α = 73.55°, β = 86.46° and γ = 78.54° (Zeitschrift für Kristallographie - New Crystal Structures, 2017; COD 8106662). The relaxed volume is 6.3% smaller. In the measured cell, the relaxed fractional coordinates put the farthest atom 0.60 Å from its measured place."], "notes_on_the_results": {"notes": ["DFT reaches this structure both by itself and after a learned potential has taken the relaxation's first steps. No distortion of lower symmetry was looked for, except any that an order of spins or orbitals brings, so the crystal may be unstable against one.", "Another state ties with parallel spins, which are shown by convention.", "Its volume ends 6% smaller than in the measured structure from which it began. The calculation leaves out thermal and zero-point expansion.", "The strongest bonds, judged by their lengths, form chains and separate H₂O groups, and the shortest contact between those is O–H at 1.68 Å. Between atoms other than H it is O–O at 2.63 Å.", "The magnetic order is undecided, since the lowest states are too close to rank with confidence. The spins lie 7.6 Å or more apart and hardly couple, so they would be paramagnetic at all but the lowest temperatures.", "With one of its ions in another spin state, the crystal lies lower than in the state to which the values belong.", "The band gap is indirect, from the zone-boundary point k = (0, 0, 0.5) to the zone-boundary point k = (0.5, 0.5, 0.5). Both edges of the gap belong to the minority spin. The least direct gap within one spin lies at the zone-boundary point k = (0.5, 0.5, 0.5). Here k is in the reciprocal axes of the conventional cell."]}, "run_times": {"relaxation_and_ground_state": ["The learned potential PET-OMat, first guess at the structure, which DFT may not use (63 atoms): 45 s on 4 vCPUs (AMD EPYC).", "r²SCAN+rVV10 single point, 17 runs: from 13 s (63 atoms, 12 k-points, light settings) to 35 s (63 atoms, 18 k-points, spin-polarised) on 16 vCPUs (AMD EPYC), summing to 5.9 min.", "r²SCAN+rVV10 relaxation, 7 runs (spin-polarised): from 24 s (63 atoms, 18 k-points, 2 steps) to 2.1 min (63 atoms, 18 k-points, 17 steps) on 16 vCPUs (AMD EPYC), summing to 9.6 min.", "r²SCAN+rVV10 single point with band energies, 2 runs (63 atoms, 90 k-points, spin-polarised): 75 s (bands at 37 k-points) and 1.9 min (bands at 79 k-points) on 16 vCPUs (AMD EPYC).", "r²SCAN+rVV10 single point, 2 runs (63 atoms, 90 k-points, spin-polarised): 85 s to 1.8 min each on 16 vCPUs (AMD EPYC).", "r²SCAN+rVV10 relaxation, 2 runs (63 atoms, spin-polarised): 63 s (90 k-points, 2 steps) and 96 s (18 k-points, 16 steps) on 16 vCPUs (AMD EPYC).", "Together these used 6.6 vCPU-hours."]}}